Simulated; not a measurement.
{"formula": "ZnNiCr4O8", "space_group": "Cm", "property": "band gap", "method": {"name": "HSE06, without phonons or spin–orbit coupling", "program": "dft", "known_error": "In our tests on 44 magnetic insulators of 3d metals, HSE06 missed the measured gap, mostly an edge of absorption, by 0.7 eV on average, and was usually too wide."}, "notes": ["Whether the gap is direct is judged in the zone of the magnetic cell, which is twice as large as the crystal's primitive cell and folds its bands.", "Excitations within a partly filled d shell can absorb light far below this gap.", "The remaining notes are on the crystal's structure and ground state.", "r²SCAN+U can choose the wrong magnetic order, or give one to a crystal that really has none.", "With a U, an order of the d orbitals can distort a crystal far more than it really does."], "caution": "The crystal's structure or ground state is in some doubt; see the notes after the results.", "structure": {"cell": {"a": 10.109, "b": 5.887, "c": 5.904, "beta": 124.57}, "sites": [["Zn", "2a", 0, 0, 0], ["Ni", "2a", 0.2515, 0, 0.7594], ["Cr", "2a", 0.6249, 0, 0.3791], ["Cr", "2a", 0.6251, 0, 0.8763], ["Cr", "4b", 0.3739, 0.2506, 0.3767], ["O", "2a", 0.3844, 0, 0.6124], ["O", "2a", 0.3877, 0, 0.1665], ["O", "2a", 0.8634, 0, 0.1376], ["O", "2a", 0.8638, 0, 0.5939], ["O", "4b", 0.1123, 0.2701, 0.6133], ["O", "4b", 0.1343, 0.274, 0.1357]], "relaxed_in": "r²SCAN+U (U = 2.4 eV on Ni and 1 eV on Cr)", "starting_structure": "a calculated one from the Materials Project"}, "values": {"band_gap_eV": 3.87, "gap_type": "indirect, but nearly direct", "least_direct_gap_eV": 3.9, "sizes_of_the_largest_moments_within_atomic_spheres_μB": {"Cr": 2.46, "Ni": 1.68}}, "ground_state": {"method": "r²SCAN+U", "program": "dft", "energy_above_hull_meV_per_atom": 12, "band_gap_eV": 2.47, "magnetic_order": "antiferromagnetic", "kind_of_order_is_decided_in_this_method": false}, "notes_on_the_results": {"notes": ["The remaining notes are on the crystal's structure and ground state.", "The crystal's relaxation began in space group F-43m with 14 atoms in the primitive cell, and didn't keep that symmetry.", "The magnetic order is undecided, since the lowest states are too close to rank with confidence.", "The magnetic order is in doubt, since the runs that ranked the orders may have filled the orbitals differently."]}, "run_times": {"this_property": ["HSE06 single point with band energies (28 atoms, 24 k-points, bands at 4 k-points, spin-polarised): 2.2 min on 16 vCPUs (AMD EPYC)."]}}